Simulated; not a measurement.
{"material": "amorphous In₆₀Sn₃₅Ga₅ oxide", "family": "amorphous oxide semiconductors", "design": {"base": "In", "second": "Sn", "second_percent": 35, "third": "Ga", "third_percent": 5, "fourth": null, "fourth_percent": 0}, "nominal_atomic_percent": {"Ga": 1.87, "In": 22.43, "O": 62.62, "Sn": 13.08}, "method": "One cell of this glass, which learned potentials quenched from the melt and DFT then relaxed. One cell's values scatter about the glass's. Springs kept the hot anions from pairing. So fast a quench leaves more disorder than a real glass has, and the composition may really crystallise or unmix. VASP then calculated the cells in r²SCAN+rVV10 at one k-point, without spin. A learned potential proposes how the ions follow a strain or a field, and directions in which it slides are pinned. That can leave one cell's modulus a fifth too high. The moduli are Voigt's averages, an upper bound. Neighbours are counted within 1.32 times the cation's usual distance to its three nearest anions, and their means are over the cations. The mean bond length averages each kind of bond's median. The formation energy is from the elements' crystals and molecules, with no correction. The electrons' responses are plain r²SCAN's. The spectrum is of independent electrons on a finer mesh, with the empty bands raised by HSE06's shift. Tauc's line is fitted where α is 30,000 to 200,000 per cm, and no gap is given where it ends well below the cells' lowest transitions. The index is at 633 nm, from ε∞ in a finite field, with that spectrum's dispersion.", "check_against_measurements": {"summary": "Against measurements on dense films and bulk glasses of oxides and oxynitrides, this method's mean error, and its root-mean-square error in a change, were: density 1% low and 5% (45 cases); Young's modulus 18% low and 21% (29 cases); index 1% high and 3% (34 cases); dielectric constant κ 3% low and 37% (76 cases); Tauc gap 13% low and 23% (31 cases, and 1 with no value). Over amorphous materials of all sorts, they were 1% high and 2% for 50 bond lengths, and 1% high and 13% for 53 coordination numbers. No formation energy or thermal conductivity was compared.", "properties": {"density": {"bar": "met", "least_change_taken_as_resolved": "12%"}, "Young's modulus": {"bar": "missed, with an error in a change of 21% (23% among films), against a bar of 11% and 64% for predicting no change", "least_change_taken_as_resolved": "26%"}, "refractive index": {"bar": "missed, with an error in a change of 4.1% among films, against a bar of 3.5% and 19% for predicting no change", "least_change_taken_as_resolved": "7%"}, "dielectric constant κ": {"bar": "missed, with an error in a change of 37% (45% among films), against a bar of 15% and 90% for predicting no change", "least_change_taken_as_resolved": "57%"}, "mean bond length": {"bar": "missed, with an error in a change of 2.7% among films, against a bar of 2% and 22% for predicting no change", "least_change_taken_as_resolved": "4%"}, "mean coordination number": {"bar": "missed, with an error in a change of 13% (15% among films), against a bar of 10% and 69% for predicting no change", "least_change_taken_as_resolved": "17%"}}}, "atoms_in_the_cell": {"Ga": 2, "In": 22, "O": 62, "Sn": 13}, "density_g_per_cm3": 6.664, "youngs_modulus_gpa": 118.689, "mean_coordination": 5.73, "mean_bond_length_angstrom": 2.119, "formation_energy_ev_per_atom": -1.783, "bulk_modulus_gpa": 120.995, "shear_modulus_gpa": 44.403, "failures": [], "structure_from_the_learned_potential": {"cubic_cell_side_angstrom": 10.947, "positions_angstrom": {"Ga": [[8.803, 0.541, 4.694], [5.711, 10.894, 8.691]], "In": [[0.394, 7.614, 6.345], [8.326, 3.102, 2.143], [6.886, 8.726, 10.516], [6.468, 9.356, 4.022], [6.243, 0.644, 1.589], [4.203, 8.948, 1.156], [1.178, 7.372, 1.188], [3.544, 0.795, 3.172], [0.332, 2.678, 10.512], [9.939, 8.561, 9.469], [9.194, 7.302, 3.33], [3.071, 1.989, 8.393], [7.795, 8.663, 6.87], [0.525, 4.143, 2.631], [8.426, 2.327, 7.268], [6.357, 3.058, 10.175], [9.231, 5.7, 0.396], [8.657, 0.58, 9.954], [0.513, 5.644, 8.878], [6.472, 5.786, 4.877], [0.933, 1.358, 4.976], [2.645, 4.373, 5.602]], "O": [[2.078, 7.855, 5.116], [4.658, 2.079, 1.761], [7.954, 6.634, 1.83], [5.608, 0.676, 3.834], [8.805, 9.272, 3.067], [4.043, 3.032, 4.337], [4.241, 5.915, 5.679], [2.916, 9.122, 10.44], [10.636, 0.846, 0.611], [8.214, 0.97, 2.723], [9.612, 4.001, 3.679], [5.752, 10.605, 10.574], [5.368, 6.499, 3.228], [8.875, 4.343, 6.817], [0.438, 9.36, 1.332], [9.931, 1.132, 6.212], [6.705, 3.963, 3.264], [0.822, 5.396, 6.718], [10.07, 3.702, 0.998], [1.99, 3.986, 1.015], [4.449, 4.845, 1.111], [7.277, 4.492, 0.556], [6.703, 4.401, 8.639], [8.713, 9.766, 0.109], [4.332, 0.506, 7.719], [9.192, 10.114, 8.181], [4.34, 3.126, 9.801], [3.654, 3.678, 7.233], [5.436, 7.411, 0.289], [9.592, 4.828, 9.369], [6.014, 9.554, 2.025], [6.188, 4.039, 5.976], [7.507, 7.574, 4.773], [2.941, 7.693, 2.24], [2.994, 10.611, 1.576], [4.469, 8.836, 4.649], [4.085, 5.958, 8.895], [9.407, 7.39, 7.546], [1.975, 1.39, 10.14], [10.739, 6.192, 2.185], [0.888, 9.706, 6.528], [7.726, 1.976, 5.317], [2.538, 5.177, 3.56], [0.856, 3.456, 4.977], [1.172, 7.523, 8.298], [6.595, 9.289, 8.447], [1.599, 3.952, 9.322], [8.087, 7.099, 9.865], [2.66, 0.17, 4.899], [2.308, 6.465, 10.549], [7.677, 10.206, 5.488], [10.472, 0.388, 3.778], [1.466, 1.444, 7.139], [3.842, 8.653, 7.529], [6.678, 6.508, 7.092], [1.906, 2.25, 2.957], [0.517, 10.067, 9.432], [9.984, 1.808, 8.897], [10.714, 7.006, 10.554], [7.561, 1.838, 0.405], [7.087, 1.431, 8.677], [10.187, 6.578, 4.951]], "Sn": [[0.028, 0.184, 7.758], [1.555, 10.632, 0.134], [10.284, 4.657, 5.483], [3.465, 3.595, 2.422], [8.185, 5.778, 8.262], [2.967, 9.511, 5.997], [3.546, 7.035, 4.024], [6.123, 5.902, 1.463], [5.987, 2.565, 4.573], [3.208, 4.675, 10.405], [9.807, 10.56, 1.983], [5.138, 5.043, 7.441], [3.01, 7.726, 9.034]]}}, "structure_relaxed_by_dft": {"cubic_cell_side_angstrom": 10.903, "positions_angstrom": {"Ga": [[8.773, 0.529, 4.691], [5.627, 10.797, 8.578]], "In": [[0.467, 7.667, 6.34], [8.279, 3.091, 2.134], [6.848, 8.685, 10.501], [6.502, 9.284, 3.953], [6.205, 0.644, 1.558], [4.163, 8.906, 1.164], [1.179, 7.329, 1.205], [3.53, 0.794, 3.176], [0.293, 2.653, 10.458], [9.91, 8.525, 9.447], [9.181, 7.265, 3.305], [3.041, 1.968, 8.327], [7.775, 8.585, 6.833], [0.501, 4.107, 2.638], [8.352, 2.375, 7.221], [6.292, 3.04, 10.152], [9.191, 5.665, 0.4], [8.476, 0.531, 9.81], [0.493, 5.622, 8.813], [6.475, 5.729, 4.827], [0.922, 1.342, 4.964], [2.618, 4.348, 5.573]], "O": [[2.158, 7.935, 5.175], [4.636, 2.085, 1.738], [7.908, 6.637, 1.804], [5.602, 0.659, 3.793], [8.703, 9.215, 2.997], [4.018, 3.016, 4.325], [4.246, 5.872, 5.654], [2.897, 9.106, 10.396], [10.693, 0.874, 0.704], [8.198, 0.978, 2.702], [9.489, 4.1, 3.675], [5.715, 10.588, 10.475], [5.355, 6.519, 3.21], [8.85, 4.374, 6.779], [0.418, 9.295, 1.337], [9.874, 1.159, 6.2], [6.641, 3.958, 3.236], [0.867, 5.39, 6.679], [10.014, 3.673, 1.011], [1.961, 3.945, 1.008], [4.437, 4.8, 1.09], [7.238, 4.47, 0.553], [6.69, 4.344, 8.6], [8.673, 9.747, 0.106], [4.185, 0.344, 7.56], [9.139, 10.061, 8.123], [4.295, 3.061, 9.744], [3.662, 3.618, 7.172], [5.37, 7.367, 0.245], [9.55, 4.77, 9.339], [6.007, 9.497, 1.953], [6.188, 3.995, 5.957], [7.53, 7.498, 4.759], [2.918, 7.69, 2.282], [2.98, 10.584, 1.579], [4.54, 8.841, 4.681], [4.068, 5.868, 8.868], [9.411, 7.333, 7.534], [1.96, 1.377, 10.058], [10.694, 6.144, 2.18], [0.957, 9.739, 6.58], [7.683, 1.963, 5.283], [2.534, 5.183, 3.544], [0.806, 3.456, 4.91], [1.206, 7.502, 8.297], [6.58, 9.224, 8.408], [1.567, 3.932, 9.273], [8.045, 7.062, 9.84], [2.675, 0.199, 4.913], [2.345, 6.436, 10.566], [7.665, 10.13, 5.46], [10.442, 0.293, 3.793], [1.407, 1.534, 7.114], [3.918, 8.513, 7.536], [6.652, 6.482, 7.074], [1.886, 2.233, 2.96], [0.477, 10.052, 9.426], [9.871, 1.801, 8.885], [10.681, 6.952, 10.513], [7.531, 1.816, 0.369], [6.944, 1.416, 8.547], [10.248, 6.642, 4.92]], "Sn": [[0.011, 0.227, 7.754], [1.537, 10.605, 0.158], [10.254, 4.717, 5.454], [3.437, 3.593, 2.421], [8.149, 5.751, 8.247], [3.1, 9.586, 6.102], [3.556, 7.061, 4.065], [6.082, 5.889, 1.446], [5.956, 2.546, 4.538], [3.173, 4.62, 10.361], [9.76, 10.516, 1.966], [5.128, 5.008, 7.397], [3.043, 7.659, 9.047]]}}, "run_times": ["melt and quench on the learned potential PET-MAD-S 1.6 (with VASP's single points, to correct its pressure), 6 runs (99 atoms): 2,594 to 6,450 s each on 16 vCPUs (AMD EPYC, Intel Xeon).", "r²SCAN+rVV10 relaxation in VASP, 6 runs (99 atoms): 1,085 to 4,142 s each on 16 vCPUs (AMD EPYC, Intel Xeon).", "r²SCAN response to a field in VASP, 4 runs (99 atoms): 1,665 to 3,261 s each on 16 vCPUs (AMD EPYC, Intel Xeon).", "r²SCAN+rVV10 force constants in VASP, 4 runs (99 atoms): 1,055 to 2,283 s each on 16 vCPUs (AMD EPYC, Intel Xeon).", "r²SCAN+rVV10 elastic constants in VASP, 6 runs (99 atoms): 2,028 to 3,760 s each on 16 vCPUs (AMD EPYC, Intel Xeon).", "HSE06 levels in VASP, 4 runs (99 atoms): 184 to 393 s each on 16 vCPUs (AMD EPYC, Intel Xeon).", "r²SCAN optical spectrum in VASP, 4 runs (99 atoms): 1,328 to 2,064 s each on 16 vCPUs (AMD EPYC, Intel Xeon).", "r²SCAN response to a field in VASP (again, by damped steps, as the Born charges had missed their sum rule) (99 atoms): 6,458 s on 16 vCPUs (AMD EPYC)."]}